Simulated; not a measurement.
{"formula": "PtS2", "space_group": "P6_3mc", "property": "band gap under pressure", "method": {"name": "r²SCAN+rVV10, from cells of slightly less and more volume with the shape and atoms relaxed, at 0 K", "program": "dft", "known_error": "In our tests of r²SCAN on nine mostly stiff crystals without moments, the gap's dE/d ln V was on average 1.0 eV from the measured one and its dE/dP 7 meV per GPa, though a soft crystal's error per GPa can be many times that."}, "notes": ["Its molecules, chains or layers are only weakly bound to one another, so the modulus, and any slope per GPa, is rough.", "The slopes leave out spin–orbit coupling, which can change them."], "caution": "Some of these results are doubtful; see the notes after them.", "values": {"gap_slope_with_pressure_meV_per_GPa": null, "gap_slope_with_log_volume_eV": null, "least_direct_gap_slope_with_log_volume_eV": 2.47, "hydrostatic_bulk_modulus_GPa": 32.1}, "structure": {"cell": {"a": 3.538, "c": 10.69}, "sites": [["Pt", "2b", "1/3", "2/3", 0], ["S", "2a", 0, 0, 0.1159], ["S", "2b", "1/3", "2/3", 0.3845]], "relaxed_in": "r²SCAN+rVV10", "starting_structure": "a calculated one from the Open Quantum Materials Database"}, "ground_state": {"method": "r²SCAN+rVV10", "program": "dft", "energy_above_hull_meV_per_atom": 0, "band_gap_eV": 1.09, "band_gap_with_spin_orbit_eV": 1.13, "magnetic_order": "none"}, "notes_on_the_results": {"notes": ["With 2% less and more volume (steps of 0.02 in ln V), and the shape and atoms relaxed, the pressure changes by +0.73 and −0.56 GPa, which is a bulk modulus of 32.1 GPa. Each 1% of volume changes a by 0.05% and c by 0.91%.", "The r²SCAN+rVV10 gap changes by −94 meV when squeezed and by +76 meV when stretched. Those make no single slope, as the top of the valence bands moves to another k-point when stretched. The squeezed side alone gives a dE/d ln V of 4.68 eV and the stretched side 3.80, and neither counts as a result.", "The least direct gap changes by −48 meV when squeezed and by +51 meV when stretched, so its dE/d ln V is 2.47 eV and its dE/dP is −76.8 meV per GPa.", "The remaining notes are on the crystal's structure and ground state.", "At its size, the gap in r²SCAN+rVV10 is typically 20 to 40% too narrow, by our tests, and can be under half the real one."]}, "run_times": {"this_property": ["r²SCAN+rVV10 relaxation in a fixed cell, 5 runs (6 atoms, 484 k-points): from 12 s (1 step) to 21 s (4 steps) on 4 vCPUs (AMD EPYC), summing to 83 s.", "r²SCAN+rVV10 single point with band energies, 3 runs (6 atoms): from 8 s (147 k-points, bands at 42 k-points) to 11 s (243 k-points, bands at 42 k-points) on 4 vCPUs (AMD EPYC), summing to 28 s.", "Together these used 7.4 vCPU-minutes."]}}